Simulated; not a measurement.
{"formula": "Ag3(PF6)F2", "space_group": "C222", "property": "electric field gradients and quadrupole couplings", "method": {"name": "r²SCAN+rVV10", "program": "dft", "known_error": "In our tests on 74 crystals, 83 quadrupole couplings of various elements lay typically 10% from the measured ones, and within 25% four times in five, though small ones can be far off."}, "notes": ["The gradients are for atoms at rest. Vzz is the tensor's principal value of largest size. A site's number counts its element's sites in the structure's order.", "The remaining notes are on the crystal's structure and ground state.", "r²SCAN+rVV10 puts Cu's and Ag's filled d levels too high, so such a compound's gap is typically 1 to 2 eV too narrow, and can close."], "caution": "The crystal's structure or ground state is in some doubt; see the notes after the results.", "values": {"sites": {"Ag1": {"Vzz_1e21_V_per_m2": -13.9, "asymmetry": 0.53, "Vzz_axis": "along b (towards a neighbouring F)"}, "Ag2": {"Vzz_1e21_V_per_m2": -6.11, "asymmetry": 0.71, "Vzz_axis": "along c"}, "P": {"Vzz_1e21_V_per_m2": -1.7, "asymmetry": 0.11}, "F1": {"Vzz_1e21_V_per_m2": -9.23, "asymmetry": 0.07}, "F2": {"Vzz_1e21_V_per_m2": 19.0, "asymmetry": 0.19}, "F3": {"Vzz_1e21_V_per_m2": 18.8, "asymmetry": 0.13}}}, "structure": {"cell": {"a": 5.476, "b": 7.433, "c": 8.818}, "sites": [["Ag", "2a", 0, 0, 0], ["Ag", "4k", 0.25, 0.25, 0.7929], ["P", "2d", 0, 0, 0.5], ["F", "4g", 0, 0.2865, 0], ["F", "4h", 0, 0.2149, 0.5], ["F", "8l", 0.2099, -0.0032, 0.6307]], "relaxed_in": "r²SCAN+rVV10", "starting_structure": "a calculated one from the Alexandria database"}, "ground_state": {"method": "r²SCAN+rVV10", "program": "dft", "energy_above_hull_meV_per_atom": 115, "magnetic_order": "none"}, "notes_on_the_results": {"notes": ["By Löwdin's projections, Ag1's d orbitals hold 9.83 electrons, and dxy + dx²−y² − (dxz + dyz)/2 − dz² is +0.14, with z along the axis of Vzz; Ag2's d orbitals hold 9.95 electrons, and dxy + dx²−y² − (dxz + dyz)/2 − dz² is +0.02, with z along the axis of Vzz. These counts move charge from anions to cations, so they compare only between sites with like neighbours, and to about 0.03 electron. A positive imbalance makes Vzz more positive, but uneven p orbitals, which aren't counted, often outweigh it.", "The remaining notes are on the crystal's structure and ground state.", "The crystal's relaxation moved far from the starting structure.", "The crystal's strongest bonds, judged by their lengths, formed layers before its relaxation, and now form a three-dimensional network."]}, "run_times": {"this_property": ["r²SCAN+rVV10 single point with electric field gradients (12 atoms, 256 k-points): 31 s on 4 vCPUs (AMD EPYC).", "r²SCAN+rVV10 single point (12 atoms, 256 k-points): 33 s on 4 vCPUs (AMD EPYC).", "Together these used 4.3 vCPU-minutes."]}}